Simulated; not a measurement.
{"material": "TiN(001) on SiC(11−20) (4H structure)", "family": "metal films on covalent crystals", "design": {"metal": "TiN(001)", "substrate": "4H-SiC(11-20)"}, "interface": "TiN(001) on SiC(11−20) (4H structure)", "metal_structure": "rock salt", "model": "A clean film on a clean face, at 0 K. It is strained to a common cell with at least six of its atoms to a layer, and never to a smaller one or a multiple of that, even where the two lattices match, so it usually meets the face at many different sites. The work of adhesion is the work to part them, or twice the metal's surface energy if that is less. The contact angle follows from it by the Young–Dupré equation.", "method": "r²SCAN+rVV10 with PAW at 450 eV, in the DFT code. The learned potential PET-MAD searched for the face's reconstruction and the film's placing, and DFT relaxed the lowest that it found, with the ceramic's lower half held and the film's outer layers rigid. There is no dipole correction. Each material's crystal and surface energy, and an insulator's band edges, were calculated once beforehand, and aren't among this design's timed runs.", "check_against_measurements": {"summary": "This method failed its check. The work of adhesion was compared with published wetting, mostly read at second hand. Nearly all is of liquid drops, whose works were divided by 0.78, the median ratio of the liquids' measured tensions to the calculated surface energies. On 27 pairs, changes were 0.65 J/m² off, where 0.45 was allowed and predicting none gives 0.61, and the values were 0.7 J/m² too high on average, perhaps because the measured faces were oxidised. Changes of metal on one crystal were 0.44 off, against 0.70, and changes of crystal 0.92, against 0.36. The angle was not scored, and the height and the barrier are unchecked. Only six of the listed crystals were compared, and no film of Sb, Bi or a compound.", "properties": {}}, "warnings": ["The film is perfectly ordered, and none of its elements is let gather at a face. Its contact angle is only formal."], "caution": "Some of these results are doubtful; see the notes after them.", "work_of_adhesion_J_per_m2": 1.99, "work_to_part_J_per_m2": 1.99, "work_to_part_before_sides_relax_J_per_m2": 4.07, "work_to_part_by_PET_MAD_J_per_m2": 1.3, "given_back_as_sides_relax_J_per_m2": {"film": 1.53, "ceramic": 0.55}, "contact_angle_degrees": 83, "metal_surface_energy_J_per_m2": 1.78, "ceramic_surface_energy_mean_of_both_faces_J_per_m2": 3.26, "first_layer_above_highest_ceramic_atom_angstrom": 2.07, "first_layer_to_nearest_ceramic_atom": {"N–Si": {"least_angstrom": 1.84, "mean_angstrom": 2.68, "film_atoms": 12, "film_atoms_near_the_least": 3, "near_means_within_angstrom": 0.35}, "N–C": {"least_angstrom": 2.6, "mean_angstrom": 2.81, "film_atoms": 12, "film_atoms_near_the_least": 10, "near_means_within_angstrom": 0.35}, "Ti–Si": {"least_angstrom": 2.5, "mean_angstrom": 2.75, "film_atoms": 12, "film_atoms_near_the_least": 10, "near_means_within_angstrom": 0.35}, "Ti–C": {"least_angstrom": 2.08, "mean_angstrom": 2.45, "film_atoms": 12, "film_atoms_near_the_least": 8, "near_means_within_angstrom": 0.35}}, "in_the_top_angstrom_of_a_cell_of_the_bare_face": "4 C and 4 Si", "area_angstrom2": 107.2, "film_principal_strains": [0.0654, -0.0604], "angle_as_laid_between_film_shortest_in_plane_bond_and_face_shortest_repeat_degrees": 11.9, "k_mesh": [3, 3, 1], "electron_barrier_with_HSE06_edges_eV": 1.58, "ceramic_HSE06_gap_on_its_mesh_eV": 3.14, "barrier_range_over_the_middle_atoms_eV": 0.27, "barrier_definition": "The bulk's HSE06 conduction edge, lined up on the electrostatic potential at the slab's middle atoms, less the slab's r²SCAN+rVV10 Fermi level. The range is the span of those atoms' line-ups. That span is between single sites of a thin, relaxed slab, and isn't the mean's error. In 173 test designs the innermost atoms alone moved the mean by at most about 0.25 eV.", "bulk_HSE06_and_r2SCAN_edges_seconds_on_16_CPUs": 20, "crystals": ["SiC is indexed in P63mc, with a = 3.075 Å, c = 10.067 Å, as DFT relaxed it. It started from the Materials Project's entry mp-11714, which PET-MAD relaxed first."], "structure_relaxed_by_PET_MAD": {"cell_angstrom": [[-10.651, 0.0, 0.0], [-5.326, -10.067, 0.0], [0.0, 0.0, 27.363]], "elements": ["Si", "Si", "Si", "Si", "Si", "Si", "Si", "Si", "C", "C", "C", "C", "C", "C", "C", "C", "Si", "Si", "Si", "Si", "Si", "Si", "Si", "Si", "C", "C", "C", "C", "C", "C", "C", "C", "Si", "Si", "Si", "Si", "Si", "Si", "Si", "Si", "C", "C", "C", "C", "C", "C", "C", "C", "Si", "Si", "Si", "Si", "Si", "Si", "C", "C", "C", "C", "C", "C", "Si", "Si", "C", "C", "Si", "Si", "Si", "Si", "Si", "Si", "Si", "Si", "C", "C", "C", "C", "C", "C", "C", "C", "Si", "Si", "Si", "Si", "C", "C", "C", "C", "Si", "Si", "Si", "Si", "C", "C", "C", "C", "Ti", "Ti", "Ti", "Ti", "Ti", "Ti", "Ti", "Ti", "Ti", "Ti", "Ti", "Ti", "N", "N", "N", "N", "N", "N", "N", "N", "N", "N", "N", "N", "Ti", "Ti", "Ti", "Ti", "Ti", "Ti", "Ti", "Ti", "Ti", "Ti", "Ti", "Ti", "N", "N", "N", "N", "N", "N", "N", "N", "N", "N", "N", "N", "Ti", "Ti", "Ti", "Ti", "Ti", "Ti", "Ti", "Ti", "Ti", "Ti", "Ti", "Ti", "N", "N", "N", "N", "N", "N", "N", "N", "N", "N", "N", "N", "Ti", "Ti", "Ti", "Ti", "Ti", "Ti", "Ti", "Ti", "Ti", "Ti", "Ti", "Ti", "N", "N", "N", "N", "N", "N", "N", "N", "N", "N", "N", "N"], "positions_angstrom": [[-8.155, -0.104, 5.727], [-2.83, -0.104, 5.727], [-7.819, -5.138, 5.728], [-13.144, -5.138, 5.728], [-6.4, -2.604, 5.771], [-11.726, -2.604, 5.771], [-9.574, -7.636, 5.772], [-4.248, -7.636, 5.772], [-7.981, -1.846, 5.5], [-2.655, -1.846, 5.5], [-7.993, -6.879, 5.5], [-13.319, -6.879, 5.5], [-6.244, -4.338, 5.589], [-11.57, -4.338, 5.589], [-9.731, -9.37, 5.589], [-15.056, -9.37, 5.589], [-5.33, -10.048, 7.027], [-10.656, -10.048, 7.027], [-10.645, -5.015, 7.027], [-5.32, -5.015, 7.027], [-8.868, -2.502, 6.996], [-3.543, -2.502, 6.996], [-7.107, -7.535, 6.996], [-12.432, -7.535, 6.996], [-10.629, -1.859, 7.049], [-5.304, -1.859, 7.049], [-10.671, -6.892, 7.049], [-5.346, -6.892, 7.049], [-8.89, -4.386, 7.034], [-3.564, -4.386, 7.034], [-7.086, -9.419, 7.034], [-12.411, -9.419, 7.034], [-7.988, -0.0, 8.603], [-2.663, -0.0, 8.603], [-7.988, -5.033, 8.603], [-2.663, -5.033, 8.603], [-6.213, -2.517, 8.603], [-11.539, -2.517, 8.603], [-9.764, -7.55, 8.603], [-4.438, -7.55, 8.603], [-7.988, -1.887, 8.603], [-2.663, -1.887, 8.603], [-7.988, -6.92, 8.603], [-13.314, -6.92, 8.603], [-6.213, -4.41, 8.603], [-11.539, -4.41, 8.603], [-9.764, -9.443, 8.603], [-15.089, -9.443, 8.603], [0.017, 0.006, 10.147], [-5.323, 0.006, 10.142], [-10.662, -5.034, 10.125], [-5.322, -5.037, 10.143], [-8.874, -2.507, 10.128], [-3.55, -2.538, 10.146], [-10.65, -1.884, 10.149], [-5.32, -1.885, 10.132], [-10.674, -6.92, 10.134], [-5.318, -6.926, 10.166], [-8.886, -4.401, 10.117], [-3.547, -4.428, 10.143], [-7.091, -7.562, 10.116], [-12.447, -7.555, 10.148], [-7.087, -9.456, 10.127], [-12.427, -9.439, 10.14], [-13.272, -10.026, 11.744], [-7.979, -10.109, 11.668], [-7.984, -5.026, 11.656], [-2.694, -5.056, 11.742], [-6.204, -2.502, 11.692], [-11.535, -2.523, 11.709], [-9.767, -7.53, 11.68], [-4.49, -7.544, 11.796], [-7.964, -1.836, 11.654], [-2.656, -1.927, 11.712], [-8.025, -6.911, 11.594], [-13.332, -6.938, 11.726], [-6.238, -4.39, 11.662], [-11.569, -4.41, 11.66], [-9.718, -9.429, 11.667], [-15.074, -9.43, 11.706], [-0.064, -0.04, 13.16], [-5.221, -0.05, 13.188], [-10.528, -5.012, 13.064], [-5.394, -5.003, 13.201], [-10.693, -1.907, 13.265], [-5.274, -1.889, 13.156], [-10.538, -6.859, 13.256], [-5.558, -6.908, 13.262], [-8.96, -2.529, 13.042], [-3.577, -2.619, 13.219], [-7.204, -7.65, 13.074], [-12.281, -7.58, 13.161], [-8.831, -4.327, 13.117], [-3.652, -4.465, 13.196], [-7.148, -9.506, 13.19], [-12.257, -9.427, 13.193], [-15.831, -8.63, 15.468], [-13.248, -7.012, 15.67], [-10.644, -5.446, 15.587], [-17.078, -12.799, 15.281], [-14.633, -11.237, 15.294], [-12.023, -9.457, 15.383], [-9.303, -7.723, 15.177], [-17.248, -6.325, 15.403], [-14.448, -4.59, 15.399], [-13.393, -13.9, 15.198], [-10.795, -12.256, 15.198], [-18.48, -10.168, 15.23], [-15.161, -6.548, 15.638], [-12.575, -4.958, 15.577], [-15.231, -13.341, 15.615], [-16.624, -10.787, 15.624], [-13.911, -9.096, 15.594], [-11.247, -7.482, 15.692], [-8.606, -5.792, 15.574], [-5.988, -4.265, 14.835], [-19.109, -12.376, 14.961], [-12.565, -11.646, 15.506], [-9.887, -9.773, 14.842], [-17.915, -8.275, 15.601], [-17.94, -8.299, 17.642], [-15.249, -6.561, 17.671], [-12.586, -4.871, 17.654], [-19.245, -12.447, 17.682], [-16.605, -10.818, 17.633], [-13.916, -9.166, 17.657], [-11.218, -7.486, 17.691], [-8.568, -5.771, 17.638], [-5.92, -4.081, 17.731], [-15.217, -13.301, 17.638], [-12.57, -11.69, 17.584], [-9.921, -9.985, 17.732], [-15.906, -8.702, 17.61], [-13.233, -7.028, 17.675], [-10.582, -5.343, 17.647], [-17.247, -12.881, 17.55], [-14.577, -11.229, 17.582], [-11.902, -9.569, 17.587], [-9.252, -7.885, 17.619], [-17.231, -6.18, 17.584], [-14.578, -4.474, 17.589], [-13.223, -13.753, 17.564], [-10.57, -12.067, 17.524], [-18.61, -10.386, 17.544], [-15.906, -8.706, 19.75], [-13.244, -7.028, 19.75], [-10.581, -5.35, 19.75], [-17.238, -12.9, 19.75], [-14.575, -11.222, 19.75], [-11.912, -9.545, 19.75], [-9.25, -7.867, 19.75], [-17.238, -6.189, 19.75], [-14.575, -4.512, 19.75], [-13.244, -13.739, 19.75], [-10.581, -12.061, 19.75], [-18.569, -10.384, 19.75], [-15.241, -6.609, 19.75], [-12.578, -4.931, 19.75], [-15.241, -13.32, 19.75], [-16.572, -10.803, 19.75], [-13.909, -9.125, 19.75], [-11.247, -7.448, 19.75], [-8.584, -5.77, 19.75], [-5.921, -4.092, 19.75], [-19.235, -12.481, 19.75], [-12.578, -11.642, 19.75], [-9.915, -9.964, 19.75], [-17.904, -8.286, 19.75], [-17.904, -8.286, 21.863], [-15.241, -6.609, 21.863], [-12.578, -4.931, 21.863], [-19.235, -12.481, 21.863], [-16.572, -10.803, 21.863], [-13.909, -9.125, 21.863], [-11.246, -7.448, 21.863], [-8.584, -5.77, 21.863], [-5.921, -4.092, 21.863], [-15.241, -13.32, 21.863], [-12.578, -11.642, 21.863], [-9.915, -9.964, 21.863], [-15.906, -8.706, 21.863], [-13.244, -7.028, 21.863], [-10.581, -5.35, 21.863], [-17.238, -12.9, 21.863], [-14.575, -11.222, 21.863], [-11.912, -9.545, 21.863], [-9.25, -7.867, 21.863], [-17.238, -6.189, 21.863], [-14.575, -4.512, 21.863], [-13.244, -13.739, 21.863], [-10.581, -12.061, 21.863], [-18.569, -10.384, 21.863]]}, "structure_relaxed_by_DFT": {"cell_angstrom": [[-10.651, 0.0, 0.0], [-5.326, -10.067, 0.0], [0.0, 0.0, 27.363]], "elements": ["Si", "Si", "Si", "Si", "Si", "Si", "Si", "Si", "C", "C", "C", "C", "C", "C", "C", "C", "Si", "Si", "Si", "Si", "Si", "Si", "Si", "Si", "C", "C", "C", "C", "C", "C", "C", "C", "Si", "Si", "Si", "Si", "Si", "Si", "Si", "Si", "C", "C", "C", "C", "C", "C", "C", "C", "Si", "Si", "Si", "Si", "Si", "Si", "C", "C", "C", "C", "C", "C", "Si", "Si", "C", "C", "Si", "Si", "Si", "Si", "Si", "Si", "Si", "Si", "C", "C", "C", "C", "C", "C", "C", "C", "Si", "Si", "Si", "Si", "C", "C", "C", "C", "Si", "Si", "Si", "Si", "C", "C", "C", "C", "Ti", "Ti", "Ti", "Ti", "Ti", "Ti", "Ti", "Ti", "Ti", "Ti", "Ti", "Ti", "N", "N", "N", "N", "N", "N", "N", "N", "N", "N", "N", "N", "Ti", "Ti", "Ti", "Ti", "Ti", "Ti", "Ti", "Ti", "Ti", "Ti", "Ti", "Ti", "N", "N", "N", "N", "N", "N", "N", "N", "N", "N", "N", "N", "Ti", "Ti", "Ti", "Ti", "Ti", "Ti", "Ti", "Ti", "Ti", "Ti", "Ti", "Ti", "N", "N", "N", "N", "N", "N", "N", "N", "N", "N", "N", "N", "Ti", "Ti", "Ti", "Ti", "Ti", "Ti", "Ti", "Ti", "Ti", "Ti", "Ti", "Ti", "N", "N", "N", "N", "N", "N", "N", "N", "N", "N", "N", "N"], "positions_angstrom": [[-8.155, -0.104, 5.727], [-2.83, -0.104, 5.727], [-7.819, -5.138, 5.728], [-13.144, -5.138, 5.728], [-6.4, -2.604, 5.771], [-11.726, -2.604, 5.771], [-9.574, -7.636, 5.772], [-4.248, -7.636, 5.772], [-7.981, -1.846, 5.5], [-2.655, -1.846, 5.5], [-7.993, -6.879, 5.5], [-13.319, -6.879, 5.5], [-6.244, -4.338, 5.589], [-11.57, -4.338, 5.589], [-9.731, -9.37, 5.589], [-15.056, -9.37, 5.589], [-5.33, -10.048, 7.027], [-10.656, -10.048, 7.027], [-10.645, -5.015, 7.027], [-5.32, -5.015, 7.027], [-8.868, -2.502, 6.996], [-3.543, -2.502, 6.996], [-7.107, -7.535, 6.996], [-12.432, -7.535, 6.996], [-10.629, -1.859, 7.049], [-5.304, -1.859, 7.049], [-10.671, -6.892, 7.049], [-5.346, -6.892, 7.049], [-8.89, -4.386, 7.034], [-3.564, -4.386, 7.034], [-7.086, -9.419, 7.034], [-12.411, -9.419, 7.034], [-7.988, -0.0, 8.603], [-2.663, -0.0, 8.603], [-7.988, -5.033, 8.603], [-2.663, -5.033, 8.603], [-6.213, -2.517, 8.603], [-11.539, -2.517, 8.603], [-9.764, -7.55, 8.603], [-4.438, -7.55, 8.603], [-7.988, -1.887, 8.603], [-2.663, -1.887, 8.603], [-7.988, -6.92, 8.603], [-13.314, -6.92, 8.603], [-6.213, -4.41, 8.603], [-11.539, -4.41, 8.603], [-9.764, -9.443, 8.603], [-15.089, -9.443, 8.603], [0.019, 0.009, 10.145], [-5.323, 0.009, 10.143], [-10.664, -5.035, 10.12], [-5.32, -5.04, 10.14], [-8.875, -2.505, 10.118], [-3.55, -2.536, 10.145], [-10.647, -1.879, 10.143], [-5.318, -1.883, 10.131], [-10.682, -6.917, 10.13], [-5.321, -6.925, 10.165], [-8.89, -4.397, 10.114], [-3.546, -4.426, 10.143], [-7.094, -7.557, 10.113], [-12.453, -7.552, 10.144], [-7.085, -9.453, 10.125], [-12.425, -9.434, 10.134], [-13.273, -10.032, 11.725], [-7.986, -10.105, 11.663], [-7.977, -5.031, 11.642], [-2.683, -5.065, 11.732], [-6.212, -2.507, 11.68], [-11.546, -2.526, 11.686], [-9.757, -7.52, 11.666], [-4.491, -7.548, 11.788], [-7.966, -1.836, 11.633], [-2.658, -1.922, 11.707], [-8.024, -6.903, 11.574], [-13.336, -6.942, 11.719], [-6.235, -4.393, 11.66], [-11.564, -4.403, 11.65], [-9.72, -9.419, 11.666], [-15.078, -9.434, 11.706], [-0.074, -0.038, 13.17], [-5.224, -0.068, 13.17], [-10.518, -4.984, 13.056], [-5.378, -5.01, 13.186], [-10.7, -1.916, 13.246], [-5.273, -1.894, 13.146], [-10.524, -6.848, 13.244], [-5.568, -6.915, 13.277], [-8.954, -2.527, 13.023], [-3.584, -2.618, 13.216], [-7.254, -7.633, 13.091], [-12.293, -7.574, 13.185], [-8.805, -4.325, 13.118], [-3.643, -4.462, 13.186], [-7.161, -9.503, 13.183], [-12.251, -9.446, 13.17], [-15.798, -8.624, 15.388], [-13.216, -6.989, 15.587], [-10.64, -5.447, 15.51], [-17.037, -12.794, 15.149], [-14.603, -11.232, 15.224], [-11.993, -9.393, 15.31], [-9.247, -7.686, 15.037], [-17.238, -6.326, 15.3], [-14.443, -4.597, 15.386], [-13.377, -13.878, 15.122], [-10.796, -12.262, 15.199], [-18.479, -10.174, 15.2], [-15.135, -6.545, 15.614], [-12.556, -4.968, 15.526], [-15.21, -13.316, 15.583], [-16.602, -10.785, 15.574], [-13.905, -9.094, 15.56], [-11.204, -7.475, 15.677], [-8.585, -5.787, 15.54], [-5.966, -4.235, 14.868], [-19.1, -12.373, 14.973], [-12.565, -11.662, 15.493], [-9.871, -9.789, 14.85], [-17.898, -8.272, 15.571], [-17.927, -8.313, 17.563], [-15.233, -6.566, 17.612], [-12.559, -4.844, 17.597], [-19.212, -12.406, 17.575], [-16.591, -10.822, 17.543], [-13.903, -9.177, 17.592], [-11.215, -7.479, 17.622], [-8.543, -5.749, 17.572], [-5.917, -4.101, 17.616], [-15.204, -13.287, 17.566], [-12.549, -11.691, 17.514], [-9.902, -9.953, 17.632], [-15.891, -8.698, 17.53], [-13.222, -7.023, 17.606], [-10.563, -5.329, 17.574], [-17.234, -12.878, 17.492], [-14.557, -11.216, 17.503], [-11.894, -9.57, 17.516], [-9.233, -7.872, 17.562], [-17.221, -6.184, 17.505], [-14.558, -4.466, 17.518], [-13.213, -13.758, 17.502], [-10.549, -12.056, 17.428], [-18.584, -10.368, 17.473], [-15.89, -8.701, 19.675], [-13.228, -7.023, 19.675], [-10.565, -5.346, 19.675], [-17.222, -12.896, 19.675], [-14.559, -11.218, 19.675], [-11.896, -9.54, 19.675], [-9.234, -7.862, 19.675], [-17.222, -6.184, 19.675], [-14.559, -4.507, 19.675], [-13.228, -13.734, 19.675], [-10.565, -12.057, 19.675], [-18.553, -10.379, 19.675], [-15.225, -6.604, 19.676], [-12.562, -4.926, 19.676], [-15.225, -13.315, 19.676], [-16.556, -10.798, 19.676], [-13.893, -9.12, 19.676], [-11.231, -7.443, 19.676], [-8.568, -5.765, 19.676], [-5.905, -4.087, 19.676], [-19.219, -12.476, 19.676], [-12.562, -11.637, 19.676], [-9.899, -9.959, 19.676], [-17.888, -8.282, 19.676], [-17.888, -8.282, 21.788], [-15.225, -6.604, 21.788], [-12.562, -4.926, 21.788], [-19.219, -12.476, 21.788], [-16.556, -10.798, 21.788], [-13.893, -9.12, 21.788], [-11.231, -7.443, 21.788], [-8.568, -5.765, 21.788], [-5.905, -4.087, 21.788], [-15.225, -13.315, 21.788], [-12.562, -11.637, 21.788], [-9.899, -9.959, 21.788], [-15.89, -8.701, 21.788], [-13.228, -7.023, 21.788], [-10.565, -5.346, 21.788], [-17.222, -12.896, 21.788], [-14.559, -11.218, 21.788], [-11.896, -9.54, 21.788], [-9.234, -7.862, 21.788], [-17.222, -6.184, 21.788], [-14.559, -4.507, 21.788], [-13.228, -13.734, 21.788], [-10.565, -12.057, 21.788], [-18.553, -10.379, 21.788]]}, "notes_on_the_results": {"warnings": ["The first layer has been pulled out of shape. For 2 of its 12 N, the nearest atom of the film's other layers is 2.75 to 2.79 Å away, against 2.11 Å as it was laid. Parting the film just behind that layer wasn't calculated."]}, "run_times": ["search of a film's placings with PET-MAD (192 atoms): 134 s on 16 vCPUs (Intel Xeon).", "r²SCAN+rVV10 relaxation of a slab, 5 runs (96 to 192 atoms): 92 to 2,043 s each on 16 vCPUs (AMD EPYC).", "r²SCAN+rVV10 levels of a slab (192 atoms): 125 s on 16 vCPUs (AMD EPYC)."]}